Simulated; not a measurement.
{"formula": "Co3Al2Si3O12", "space_group": "Ia-3d", "property": "the elastic constants, and the bulk, shear and Young's moduli", "method": {"name": "small strains, starting from the crystal as relaxed in AM05", "program": "VASP 6.6.1", "run_in": "AM05", "as_run": ["VASP strained the relaxed crystal, in AM05."], "in_general": "The cell is strained slightly along each independent direction, its atoms are relaxed, and the elastic constants are read from the stresses, in the ground state's own method and magnetic order. The moduli are Hill's means for a dense polycrystal at 0 K. They say how a perfect crystal gives at first, and nothing of when it yields or breaks. Our DFT code, VASP or ABINIT gives the forces and stresses, and our own scripts fit the constants to them. Outside our DFT code they also relax the atoms, and they correct VASP's stress for its cutoff."}, "notes": ["VASP strained the relaxed crystal, in AM05."], "structure": {"cell": {"a": 11.431}, "sites": [["Co", "24c", 0.125, 0, 0.25], ["Al", "16a", 0, 0, 0], ["Si", "24d", 0.375, 0, 0.25], ["O", "96h", 0.0332, 0.053, 0.6528]], "relaxed_in": "AM05", "starting_structure": "a measured one from the Crystallography Open Database"}, "values": {"bulk_modulus_in_GPa": null, "shear_modulus_in_GPa": null, "Young's_modulus_in_GPa": null}, "notes_on_the_results": {"notes": ["Stiffness: no result. A strained cell's calculation didn't finish."]}, "run_times": {"this_calculation": ["The learned potential PET-OMat, finite-difference Hessian to precondition DFT's relaxation (80 atoms): 22 s on 4 vCPUs (AMD EPYC).", "VASP, AM05 relaxation in a fixed cell for the elastic constants, unfinished (80 atoms, 5×5×5 k-mesh, spin-polarised): 10 h on 32 vCPUs (AMD EPYC).", "Together these used 320 vCPU-hours."]}}